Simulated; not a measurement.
{"defect": "interstitial H", "place": "2.7 Å into the Si₀.₇₅Ge₀.₂₅ from interface 1, the (001) interface of Si₀.₇₅Ge₀.₂₅ under Si", "stack": "Si on Si₀.₇₅Ge₀.₂₅(001)", "series": ["interstitial H in a stack of Si on Si₀.₇₅Ge₀.₂₅(001), by its depth at interface 1, the (001) interface of Si₀.₇₅Ge₀.₂₅ under Si"], "model": "The clean cell has 240 atoms and is 12.3 × 12.3 Å in the plane. It repeats 16 Å of Si₀.₇₅Ge₀.₂₅ and 16 Å of Si, with no vacuum. The cell is a coherent (001) superlattice of 16 Å of Si₀.₇₅Ge₀.₂₅ and 16 Å of Si, with Si₀.₇₅Ge₀.₂₅'s r²SCAN lattice constant in the plane (a = 5.495 Å). The Si is stretched by 0.9%. The alloy is quasi-random, with nearly its mean composition in each plane, and its band edges are those of a small cell that was chosen to match larger random ones'. It was built from the ideal lattices, and r²SCAN relaxed its atoms and, with the alloy ordered, its period.", "method": "Plane-wave PAW DFT in our DFT code, with waves that fade out about a cutoff of 510 eV and end at 561, the one k-point (¼, ¼, ¼) and 0.01 eV of Gaussian smearing. The meta-GGA r²SCAN and the screened hybrid HSE06 each relaxed all the atoms, at a fixed lattice. The learned potential PET-MAD, which knows no charge, relaxed 60 starts near this site and proposed 24 forms. Rough neutral single points, and then the relaxed states' orbitals, suggested which charges could be stable with the Fermi level between about -0.3 and 1.1 eV on HSE06's scale below. No charge past ±4 was tried, nor past ±2 in a cell that differs from the clean one only by an O atom or an added H. r²SCAN relaxed the likeliest forms, and some that were built by rule, with the charge +1, 0 or −1. In each charge that it held, it also relaxed any new form among the lowest two that another learned potential found from those forms and 32 or more distortions. That search had two rounds, whose starts and forms are counted together, repeats included. The second had more and other distortions, and handed up to twice as many forms to r²SCAN. HSE06 relaxed the lowest of them and further starts, with the charge +1, 0 or −1. Each charge's lowest state was then solved again, in every functional, with a free spin and a search for lower electronic states. A charge counts only if it stays at the defect. Its periodic images are removed by this study's own solution of Komsa and Pasquarello's model, with a Gaussian charge and a fitted dipole between layers of calculated permittivity, lined up at the far atoms. As a check, HSE06 relaxed each state again in a cell of twice the area, without that search. A layer's band edges are calculated apart, in the same functional on a k-mesh, and lined up by the potential at its inner atoms. They are the bulk material's, and lack a thin layer's confinement, though a monolayer's are those of the lone sheet. A crystal's have r²SCAN's shift from spin–orbit coupling, which nothing else has, and a glass's lie in the tails of its bands. No energy has vibrations or temperature.", "known_errors": "Against 10 measured levels of dangling bonds at Si and SiC under SiO₂, HSE06 was 0.58 eV off on average (28% of the gap). That failed our check, as it did no better between like cases than predicting no change. On Si its +1/0 levels were on average 0.31 eV too low (28%), and its 0/−1 levels 0.13 eV too high (12%). On SiC those of a C adatom over a second-layer C, which may not be the measured centre, were 2.01 eV too high (62%). Against 46 measured levels of main-group defects in bulk crystals, placed in the middle of such stacks' channels, HSE06 gave a value for 43, and was 0.13 eV off on average (7% of the gap). That missed our marks, but beat predicting no change between like cases. Against 24 measured levels of transition metals placed likewise, HSE06 was 0.18 eV off on average (13% of the gap). That passed our check. Against 7 measured valence offsets of heterojunctions, HSE06 was 0.12 eV off on average (23% of their size). That missed our marks, but beat predicting no change between like cases. HSE06's isotropic hyperfine couplings were a median of 22% from 9 measured ones. That missed our marks, but beat predicting no change between like cases. A 4×4 k-mesh moved r²SCAN's formation energies of seven defects by up to 0.03 eV (about 1%) in a stack on Si that is 12 Å wide, and a Si vacancy's by 0.18 eV (about 5%) in one of 11 Å. The search for forms had one round unless the method says two, and it can miss a lower one, above all in a glass. After one round, a harder search put some charge over 0.1 eV lower in r²SCAN in 18 of 70 random defects, by 0.55 eV on average (19% of those formation energies) and up to 1.3. After two, a third round did so in 8 of 50 others, by 0.47 eV on average (23% of those formation energies) and up to 1.0. A state with fewer than two unpaired electrons had our DFT code's light search for lower electronic states, and its standard one lowered none of 180 such states. In 139 defects, VASP's r²SCAN levels on the same structures differed by 0.02 eV on average (0.8% of the first layer's HSE06 gap).", "notes": ["In HSE06 the conduction band of Si reaches into the gap of Si₀.₇₅Ge₀.₂₅, to 0.82 eV, so a level or a Fermi level over that lies in that band."], "conventions": "Edges, levels and orbitals count from each functional's own valence edge of Si₀.₇₅Ge₀.₂₅, where that layer comes nearest to the defect. A formation energy has the Fermi level there, and exchanges atoms with H₂ molecules. Atoms keep their numbers in the clean stack. The near atoms' places count from the defect's centre, with z across the layers. Each is at its periodic image nearest that, so a bond may cross the cell's edge. An IAO charge is an atom's charge in our DFT code's intrinsic atomic orbitals. A distortion includes any shift of whole layers against each other, which so small a cell can exaggerate.", "band_edges_eV": {"HSE06": {"Si₀.₇₅Ge₀.₂₅": {"valence": 0.0, "conduction": 1.01}, "Si": {"valence": -0.16, "conduction": 0.82}}, "HISS": {"Si₀.₇₅Ge₀.₂₅": {"valence": 0.0, "conduction": 1.27}, "Si": {"valence": -0.18, "conduction": 1.07}}, "TASK": {"Si₀.₇₅Ge₀.₂₅": {"valence": 0.0, "conduction": 0.94}, "Si": {"valence": -0.14, "conduction": 0.71}}, "r²SCAN": {"Si₀.₇₅Ge₀.₂₅": {"valence": 0.0, "conduction": 0.67}, "Si": {"valence": -0.14, "conduction": 0.47}}, "G₀W₀ from HSE06, in the bulk crystal, on HSE06's scale, with no like correction to the defect's levels": {"known_error": "G₀W₀'s edges aren't shown to be better than the hybrids'. It has no vertex terms or vibrations, its gap of Si is 1.41 eV, or 26% over the 1.12 measured at room temperature, and a start from r²SCAN made seven crystals' gaps 6 to 15% narrower.", "Si₀.₇₅Ge₀.₂₅": {"valence": -0.55, "conduction": 0.72}, "Si": {"valence": -0.71, "conduction": 0.55}}}, "lowest held charges as the Fermi level rises through the gap of Si₀.₇₅Ge₀.₂₅": {"HSE06": ["+1", "−1"], "HISS": ["+1", "−1"], "TASK": ["+1", "−1"], "r²SCAN": ["+1", "−1"]}, "charge_transition_levels": [{"charges": "+1/0", "eV": {"HSE06": 0.73, "HISS": 0.96, "TASK": 0.55, "r²SCAN": 0.43}, "against Si₀.₇₅Ge₀.₂₅": {"in the gap": ["HSE06", "HISS", "TASK", "r²SCAN"]}, "in_HSE06": {"both_charges_can_be_the_lowest": false, "mass_weighted_distortion_angstrom_root_u": 0.8, "from the edges of Si₀.₇₅Ge₀.₂₅, eV": {"over_valence": 0.73, "under_conduction": 0.28}, "from the edges of Si, eV": {"over_valence": 0.89, "under_conduction": 0.09}, "at the fixed atoms of charge +1": {"vertical_level_eV": 0.77, "relaxation_energy_eV": 0.05}, "at the fixed atoms of charge 0": {"vertical_level_eV": 0.68, "relaxation_energy_eV": 0.05}, "eV in a cell of twice the area": 0.72}}, {"charges": "+1/−1", "eV": {"HSE06": 0.58, "HISS": 0.83, "TASK": 0.48, "r²SCAN": 0.37}, "against Si₀.₇₅Ge₀.₂₅": {"in the gap": ["HSE06", "HISS", "TASK", "r²SCAN"]}, "in_HSE06": {"both_charges_can_be_the_lowest": true, "mass_weighted_distortion_angstrom_root_u": 5.1, "note": "The two charges differ in their bonds, so the distortion and any relaxation energy include that rebonding, which may have a barrier.", "from the edges of Si₀.₇₅Ge₀.₂₅, eV": {"over_valence": 0.58, "under_conduction": 0.43}, "from the edges of Si, eV": {"over_valence": 0.74, "under_conduction": 0.24}, "eV in a cell of twice the area": 0.58}}, {"charges": "0/−1", "eV": {"HSE06": 0.43, "HISS": 0.7, "TASK": 0.41, "r²SCAN": 0.31}, "against Si₀.₇₅Ge₀.₂₅": {"in the gap": ["HSE06", "HISS", "TASK", "r²SCAN"]}, "in_HSE06": {"both_charges_can_be_the_lowest": false, "mass_weighted_distortion_angstrom_root_u": 5.3, "note": "The two charges differ in their bonds, so the distortion and any relaxation energy include that rebonding, which may have a barrier.", "from the edges of Si₀.₇₅Ge₀.₂₅, eV": {"over_valence": 0.43, "under_conduction": 0.58}, "from the edges of Si, eV": {"over_valence": 0.59, "under_conduction": 0.39}, "at the fixed atoms of charge −1": {"vertical_level_eV": 0.15, "relaxation_energy_eV": 0.28}, "eV in a cell of twice the area": 0.43}}], "U = E(q+1) + E(q−1) − 2E(q), in eV, by q": {"0": {"HSE06": -0.3, "HISS": -0.26, "TASK": -0.14, "r²SCAN": -0.12}}, "charge_states": [{"charge": "+1", "formation_energy_eV": {"HSE06": 1.02, "HISS": 0.86, "r²SCAN": 1.21}, "in_HSE06": {"net_spin_moment_mu_B": 0, "atoms": [{"atom": "H241", "bonds_angstrom": {"Si102": 1.593, "Si97": 1.596}, "bond_angles_degrees": [177.7], "iao_charge": -0.14}, {"atom": "Si97", "bonds_angstrom": {"H241": 1.596, "Si82": 2.332, "Si107": 2.344, "Si87": 2.35}, "bond_angles_degrees": [100.5, 101.1, 101.4, 115.5, 115.8, 118.0], "iao_charge": 0.22, "iao_charge_in_the_clean_stack": 0.0}, {"atom": "Si102", "bonds_angstrom": {"H241": 1.593, "Si117": 2.343, "Si112": 2.346, "Si92": 2.347}, "bond_angles_degrees": [99.7, 100.9, 102.3, 115.6, 116.9, 116.9], "iao_charge": 0.23, "iao_charge_in_the_clean_stack": 0.0}], "new_bonds_angstrom": {"Si97–H241": 1.6, "Si102–H241": 1.59}, "broken_bonds_angstrom": {"Si97–Si102": 3.19}, "largest_move_of_a_host_atom_angstrom": {"within 5 Å": 0.41, "beyond": 0.04}, "included_correction_for_periodic_images_eV": 0.06, "near_atoms_angstrom": {"H241": [0.01, -0.02, 0.0], "Si102": [-1.24, -0.39, 0.92], "Si97": [1.24, 0.41, -0.92], "Si117": [-0.33, -2.17, 2.14], "Si82": [0.33, 2.2, -2.1], "Si92": [-2.84, -0.93, -0.71], "Si107": [2.83, 0.98, 0.71], "Si87": [1.57, -1.56, -2.14], "Si112": [-1.59, 1.6, 2.12], "Si114": [3.36, -0.89, 2.06], "Si94": [2.16, -3.34, -0.7], "Ge106": [0.29, -3.97, 0.67], "Si127": [1.53, -1.49, 3.43], "Ge72": [-1.54, 1.52, -3.43], "Si81": [-2.15, -2.74, -2.07], "Si122": [0.31, 2.17, 3.42], "Ge93": [-0.3, 4.0, -0.64]}}, "change of HSE06's formation energy in a cell of twice the area, eV": 0.0}, {"charge": "0", "formation_energy_eV": {"HSE06": 1.74, "HISS": 1.82, "r²SCAN": 1.64}, "in_HSE06": {"net_spin_moment_mu_B": 1, "atoms": [{"atom": "H241", "bonds_angstrom": {"Si97": 1.631, "Si102": 1.643}, "bond_angles_degrees": [179.3], "iao_charge": -0.11}, {"atom": "Si97", "bonds_angstrom": {"H241": 1.631, "Si82": 2.317, "Si107": 2.327, "Si87": 2.329}, "bond_angles_degrees": [100.3, 100.7, 101.1, 115.3, 116.1, 118.5], "iao_charge": 0.07, "iao_charge_in_the_clean_stack": 0.0}, {"atom": "Si102", "bonds_angstrom": {"H241": 1.643, "Si117": 2.324, "Si112": 2.325, "Si92": 2.328}, "bond_angles_degrees": [99.5, 100.1, 101.3, 116.2, 117.1, 117.4], "iao_charge": 0.07, "iao_charge_in_the_clean_stack": 0.0}], "new_bonds_angstrom": {"Si97–H241": 1.63, "Si102–H241": 1.64}, "broken_bonds_angstrom": {"Si97–Si102": 3.27}, "largest_move_of_a_host_atom_angstrom": {"within 5 Å": 0.46, "beyond": 0.06}, "hirshfeld_spins": {"Si102": 0.19, "Si97": 0.18}, "hyperfine_couplings_MHz": [{"atom": "Si102", "isotope": "Si-29", "isotropic": -119.5, "principal_values": [-180.0, -89.3, -89.2]}, {"atom": "Si97", "isotope": "Si-29", "isotropic": -122.2, "principal_values": [-180.0, -93.4, -93.3]}, {"atom": "H241", "isotope": "H-1", "isotropic": -54.7, "principal_values": [-68.4, -68.3, -27.4]}, {"atom": "Si112", "isotope": "Si-29", "isotropic": 6.2, "principal_values": [5.4, 5.7, 7.4]}], "localised_orbitals": [{"eV": 0.69, "spin": "up", "filling": 1.0, "share_on_the_near_atoms": 0.55, "largest_shares": {"Si102": 0.15, "Si97": 0.14, "H241": 0.08}}], "included_correction_for_periodic_images_eV": 0.0, "near_atoms_angstrom": {"H241": [0.0, 0.0, 0.0], "Si97": [1.27, 0.41, -0.94], "Si102": [-1.28, -0.39, 0.95], "Si117": [-0.35, -2.16, 2.14], "Si82": [0.36, 2.2, -2.1], "Si92": [-2.85, -0.93, -0.69], "Si107": [2.84, 0.98, 0.69], "Si87": [1.59, -1.55, -2.15], "Si112": [-1.6, 1.58, 2.13], "Si114": [3.35, -0.88, 2.05], "Si127": [1.51, -1.49, 3.42], "Ge106": [0.28, -3.97, 0.68], "Si94": [2.15, -3.34, -0.71], "Ge72": [-1.52, 1.52, -3.41], "Si81": [-2.15, -2.73, -2.07], "Si122": [0.3, 2.17, 3.41], "Ge93": [-0.29, 3.99, -0.65]}}, "change of HSE06's formation energy in a cell of twice the area, eV": -0.01, "higher_forms_without_the_electronic_search": {"HSE06": [{"eV_higher": 0.17, "net_spin_moment_mu_B": 1, "new_bonds_angstrom": {"Si97–H241": 1.62}}], "r²SCAN": [{"eV_higher": 0.05, "net_spin_moment_mu_B": 1, "new_bonds_angstrom": {"Si117–H241": 1.61, "Si127–H241": 1.65}, "broken_bonds_angstrom": {"Si117–Si127": 3.25}}, {"eV_higher": 0.21, "net_spin_moment_mu_B": 1, "new_bonds_angstrom": {"Si97–H241": 1.61}}, {"eV_higher": 0.24, "net_spin_moment_mu_B": 1, "new_bonds_angstrom": {"Si117–H241": 1.62}}]}}, {"charge": "−1", "formation_energy_eV": {"HSE06": 2.17, "HISS": 2.52, "r²SCAN": 1.95}, "in_HSE06": {"net_spin_moment_mu_B": 0, "atoms": [{"atom": "H241", "bonds_angstrom": {"Si97": 1.683}, "iao_charge": -0.24}], "new_bonds_angstrom": {"Si97–H241": 1.68}, "largest_move_of_a_host_atom_angstrom": {"within 5 Å": 0.36, "beyond": 0.06}, "included_correction_for_periodic_images_eV": 0.05, "near_atoms_angstrom": {"Si97": [1.02, 0.03, -0.47], "Si102": [-0.99, -0.27, 0.71], "H241": [1.46, -1.27, 0.5], "Si82": [0.37, 1.99, -1.93], "Si117": [-0.32, -2.08, 2.05], "Si92": [-2.79, -0.89, -0.69], "Si112": [-1.56, 1.57, 2.06], "Si87": [1.53, -1.55, -2.14], "Si107": [2.8, 1.01, 0.71], "Ge72": [-1.49, 1.52, -3.37], "Si127": [1.52, -1.48, 3.4], "Ge93": [-0.28, 3.95, -0.68], "Ge106": [0.29, -3.95, 0.67], "Si114": [3.35, -0.86, 2.04], "Si94": [2.15, -3.32, -0.72], "Si81": [-2.15, -2.72, -2.07], "Si122": [0.31, 2.19, 3.39]}}, "change of HSE06's formation energy in a cell of twice the area, eV": 0.0}], "agreement_of_the_functionals": {"formation_energies_of_one_sign": "3 of 3"}, "run_times": ["r²SCAN relaxation in our DFT code, 29 runs (240 to 241 atoms): 57 to 791 s each on 16 vCPUs (AMD EPYC, Intel Xeon, Intel Xeon 6975P-C).", "search of the defect's forms with the learned potential PET-MAD, 2 runs (241 atoms): 256 to 324 s each on 16 vCPUs (AMD EPYC).", "r²SCAN single point with a search for lower states in our DFT code, 4 runs (240 to 241 atoms): 108 to 745 s each on 16 vCPUs (AMD EPYC, Intel Xeon).", "r²SCAN rough single points on the proposed forms in our DFT code, 4 runs (241 atoms): 82 to 182 s each on 16 vCPUs (AMD EPYC, Intel Xeon).", "relaxations with a learned potential, and not DFT, 6 runs (241 atoms): 4 to 12 s each on one shared H100.", "HSE06 relaxation in our DFT code (240 atoms): 16 s on one H200.", "HSE06 single point with a search for lower states in our DFT code (240 atoms): 34 s on one H200.", "HSE06 relaxation in our DFT code, 3 runs (241 atoms): 243 to 639 s each on 16 vCPUs (AMD EPYC, AMD EPYC 9755, Intel Xeon Platinum 8488C).", "HSE06 relaxation in our DFT code, 3 runs (241 atoms): 511 to 976 s each on 32 vCPUs (AMD EPYC, AMD EPYC 9755).", "HSE06 single point with a search for lower states in our DFT code, 6 runs (241 atoms): 37 to 48 s each on one H100.", "HISS single point with a search for lower states in our DFT code, 3 runs (241 atoms): 51 to 58 s each on one H100.", "HISS single point with a search for lower states in our DFT code (240 atoms): 56 s on one H200.", "TASK single point with a search for lower states in our DFT code, 3 runs (241 atoms): 11 to 14 s each on one H100.", "TASK single point with a search for lower states in our DFT code (240 atoms): 107 s on 16 vCPUs (AMD EPYC).", "HSE06 relaxation in our DFT code, 4 runs (480 to 481 atoms): 31 to 59 s each on one H100."]}